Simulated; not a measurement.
{"formula": "Na5Ti2S6", "space_group": "C2/c", "property": "magnetic ground state among collinear orders", "method": {"name": "r²SCAN", "program": "dft", "known_error": "On insulators without a U in our tests, it told rightly whether a magnet has a net moment or is an antiferromagnet in 124 of 135, missed measured ordered moments by 0.4 μB on average, and gave an order to 9 of 22 that really have none. Its competing phases and elements may have used any of our builds. Put on one zero, their energies agreed within 0.13 meV per atom in nine of ten, but about one magnetic run in fifty ended in another state."}, "notes": ["The moments are spins alone, and a site's is that within a sphere whose radius is about 0.4 of its atom's shortest bond."], "caution": "Some of these results are doubtful; see the notes after them.", "structure": {"cell": {"a": 12.045, "b": 6.948, "c": 15.277, "beta": 99.77}, "sites": [["Na", "4e", 0, 0.1621, 0.25], ["Na", "8f", 0.0754, 0.2552, 0.0153], ["Na", "8f", 0.1529, 0.3792, 0.7276], ["Ti", "8f", 0.2227, 0.3777, 0.423], ["S", "8f", 0.0467, 0.4806, 0.3726], ["S", "8f", 0.1502, 0.0091, 0.6567], ["S", "8f", 0.2236, 0.0401, 0.4276]], "relaxed_in": "r²SCAN", "starting_structure": "a calculated one from the Alexandria database"}, "values": {"magnetic_order": "ferromagnetic", "kind_of_order_is_decided_in_this_method": false, "net_moment_μB_per_formula_unit": 1.0, "magnetisation_T": 0.037, "site_moments_μB": {"Ti": 0.37}, "list_of_orders": [{"order": "spins opposed in all of the Ti–Ti pairs at 5.67 Å, half at 6.45 Å and none at 6.86 Å", "energy_meV_per_magnetic_atom": -0.2}, {"order": "spins opposed in all of the Ti–Ti pairs at 5.67 Å, half at 6.45 Å and all at 6.86 Å", "energy_meV_per_magnetic_atom": -0.1}, {"order": "parallel spins", "energy_meV_per_magnetic_atom": 0}, {"order": "spins opposed in none of the Ti–Ti pairs at 5.67 Å, 1/3 at 6.45 Å and all at 6.86 Å", "energy_meV_per_magnetic_atom": 0.1}]}, "ground_state": {"method": "r²SCAN", "program": "dft", "energy_above_hull_meV_per_atom": 34}, "notes_on_the_results": {"notes": ["By their coarse meshes of k-points, the list's energies can be several meV off.", "The lowest orders that were compared lie within 1 meV per magnetic atom of each other, so in this method the crystal would order only below about 10 K, if at all, unless other pairs of spins couple more strongly.", "The magnetic order is undecided, since the lowest states are too close to rank with confidence. One of them has opposed spins and no net moment, and the values are for another.", "No state is clearly lower than this one, of those found from 15 collinear starts. The list's distances and energies, per Ti, are from rougher runs with fewer k-points, on the structure relaxed from parallel spins. With the full k-points, and relaxed only where that promised a gain, the best other state lies 0.2 meV per Ti lower. That is so slight that parallel spins are shown by convention. The gap depends on the order: in r²SCAN and on the same k-points, another state, with opposed spins and no net moment, has a gap that is 0.11 eV wider. The list leaves out further states, from +0.1 up.", "Without a U, the gap in r²SCAN of a compound with moments on an open d shell can be several times too narrow."]}}